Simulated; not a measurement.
{"formula": "AgAlSnSe4", "space_group": "I-4", "property": "refractive index and optical absorption", "method": {"name": "r²SCAN+rVV10 by independent particles, moved to HSE06's gap, without excitons, local fields, phonons or spin–orbit coupling", "program": "dft", "known_error": "In our tests on 54 crystals with direct gaps over 1.2 eV, it missed the refractive index measured below the gap by 3% on average, while Abbe numbers were about a quarter too high, and absorption near the edge was often only half the measured."}, "notes": ["The onsets share the error of HSE06's gap. In our tests on 80 compounds of Cu or Ag, HSE06 missed the measured gap by 0.35 eV on average, and was usually too narrow.", "The remaining notes are on the crystal's structure and ground state.", "r²SCAN+rVV10 puts Cu's and Ag's filled d levels too high, so such a compound's gap is typically 0.6 to 1.1 eV too narrow, and can close."], "caution": "Some of these results are doubtful; see the notes after them.", "structure": {"cell": {"a": 5.907, "c": 10.712}, "sites": [["Ag", "2a", 0, 0, 0], ["Al", "2c", 0, 0.5, 0.25], ["Sn", "2b", 0, 0, 0.5], ["Se", "8g", 0.2465, 0.2402, 0.3563]], "relaxed_in": "r²SCAN+rVV10", "starting_structure": "a calculated one from the Materials Project"}, "values": {"refractive_index_at_long_wavelengths": 2.64, "electronic_permittivity": 6.96, "refractive_index_at_589_nm": 3.06, "refractive_index_at_589_nm_by_polarisation": {"across c": 3.11, "along c": 2.97}, "birefringence_at_long_wavelengths": 0.017, "birefringence_at_589_nm": 0.142, "abbe_number": null, "onset_of_direct_absorption_at_1_per_μm_eV": 2.12, "onset_above_band_gap_eV": 0.03, "onset_of_direct_absorption_at_10_per_μm_eV": 2.71, "direct_absorption_at_589_nm_per_μm": 0.75, "efficiency_of_an_ideal_solar_cell_0.5_μm_thick_by_direct_absorption_percent": 19.5}, "ground_state": {"method": "r²SCAN+rVV10", "program": "dft", "energy_above_hull_meV_per_atom": 14, "magnetic_order": "none"}, "notes_on_the_results": {"notes": ["Every transition is moved up by 0.54 eV, which makes the least direct gap 2.09 eV, as in HSE06. That is also its band gap.", "The transition across r²SCAN+rVV10's least direct gap, at Γ, is allowed: its Kane energy 2|p|²/m is 5.50 eV, as a mean over polarisations (8.2 across c and 0.00 along c). That is summed over the 2 transitions within about 0.03 eV of the lowest.", "Some polarisation reaches 1 per μm at 2.10 eV, and at 2.42 eV all of them do, a spread of 0.32 eV. By axis, it is first reached at 2.10 eV across c and 2.42 eV along c.", "Up to 9 eV, the mean ε₂, smoothed, has peaks of 9.0 at 3.0 eV, 9.3 at 5.7 eV and 8.6 at 6.6 eV.", "Light of 589 nm lies above the direct gap, so the index there is the real part of a complex one, which we haven't tested and which can change fast with the wavelength. The mean index rises by 0.4173 from 656 to 486 nm, for an Abbe number of 4.9, which doesn't count, since the crystal absorbs at or near those wavelengths.", "Sunlight (AM1.5G) offers 12.7 mA/cm² above the band gap of 2.09 eV, of which a film 500 nm thick on a mirror, with no reflection at its front, absorbs 11.9. With only the radiative loss of a perfect absorber with that gap, a film's efficiency would be 19.5%.", "Spin–orbit coupling, which is left out, narrows the least direct gap by 0.12 eV, and may move the onsets by as much."]}, "run_times": {"this_property": ["HSE06 single point with band energies (7 atoms, 4×4×4 k-mesh, bands at 2 k-points): 31 s on 16 vCPUs (AMD EPYC).", "r²SCAN+rVV10 single point with independent-particle optics, 2 runs (7 atoms, 5×5×5 k-mesh): 34 s (1 k-point for the optics, 14 empty bands) and 2.5 min (35 empty bands) on 4 vCPUs (AMD EPYC).", "Together these used 21 vCPU-minutes."]}}